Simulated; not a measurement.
{"material": "amorphous Zr₆₇Cu₂₈Al₅", "nominal_atomic_percent": {"Al": 5.0, "Cu": 28.0, "Zr": 67.0}, "how_its_cells_were_made": "The learned potential PET-MAD-S 1.6 cooled 6 melts of about 100 atoms (starting temperature 2000 to 2400 K) at 23 to 27 K/ps, with its pressure corrected to DFT's, to 45% of their starting temperature, and then to 300 K in a few ps. VASP, in r²SCAN at one k-point, without spin, then relaxed each glass's atoms and volume at 0 K. So fast a quench leaves more disorder than a real glass has, and the composition may really crystallise or unmix.", "cell": "Number 4 of 6. One cell's values scatter about the glass's.", "atoms_in_the_cell": {"Al": 5, "Cu": 29, "Zr": 69}, "structure": {"method": "A learned potential's quench, relaxed in r²SCAN by VASP.", "cubic_cell_side_angstrom": 12.634, "positions_angstrom": {"Al": [[9.56, 3.89, 2.28], [2.37, 11.01, 8.53], [2.56, 7.16, 7.28], [4.69, 8.98, 12.52], [6.15, 6.82, 11.9]], "Cu": [[8.24, 12.41, 4.89], [12.1, 3.16, 10.02], [3.51, 6.06, 3.6], [3.69, 6.79, 12.11], [2.33, 6.28, 10.24], [10.07, 1.29, 11.47], [4.98, 9.87, 2.15], [3.43, 10.29, 10.74], [4.97, 4.89, 10.98], [0.08, 3.84, 12.3], [1.28, 9.46, 6.67], [10.89, 12.0, 10.4], [11.84, 4.83, 6.27], [3.08, 3.63, 3.42], [11.32, 2.91, 3.8], [5.45, 4.57, 3.49], [1.53, 5.73, 0.07], [12.57, 8.03, 2.55], [10.93, 12.55, 0.76], [5.8, 0.59, 4.75], [11.1, 2.38, 1.07], [6.49, 11.16, 6.26], [1.24, 5.82, 2.67], [9.04, 6.31, 1.63], [4.79, 11.07, 4.42], [10.36, 8.53, 0.95], [4.09, 8.48, 4.06], [11.85, 2.83, 7.62], [4.38, 12.26, 2.3]], "Zr": [[3.07, 1.11, 4.04], [6.78, 9.0, 4.32], [9.77, 1.86, 8.88], [7.08, 4.54, 0.84], [7.76, 5.7, 4.01], [8.96, 11.13, 12.34], [7.45, 0.43, 10.34], [2.65, 8.0, 1.81], [11.65, 10.6, 7.97], [7.0, 11.94, 2.59], [9.85, 8.04, 3.64], [9.95, 0.9, 3.04], [7.36, 3.61, 10.34], [0.73, 11.11, 11.03], [4.21, 5.04, 8.36], [0.8, 4.98, 8.39], [7.37, 1.08, 7.07], [10.0, 3.97, 11.74], [0.29, 0.7, 8.8], [1.26, 8.36, 12.08], [8.81, 11.32, 8.71], [0.37, 0.27, 2.89], [10.04, 4.98, 8.61], [1.4, 7.71, 4.71], [2.44, 2.59, 7.85], [7.52, 2.58, 4.08], [7.59, 8.88, 1.19], [11.36, 5.72, 3.98], [5.12, 2.16, 8.93], [0.76, 3.29, 2.18], [2.28, 10.52, 3.58], [5.44, 11.26, 8.94], [7.07, 9.27, 10.64], [10.8, 0.29, 6.07], [9.02, 6.67, 6.3], [5.69, 11.74, 12.33], [11.88, 7.45, 6.86], [0.21, 1.2, 11.99], [9.07, 6.91, 11.6], [7.22, 4.27, 7.08], [3.14, 0.47, 10.46], [5.31, 2.3, 12.05], [11.13, 9.19, 10.99], [5.43, 2.16, 2.25], [12.43, 10.33, 1.36], [4.03, 0.16, 6.85], [11.61, 6.08, 0.96], [7.18, 6.32, 9.24], [2.41, 3.53, 10.89], [9.71, 3.25, 5.91], [3.83, 4.69, 1.09], [4.32, 8.05, 9.53], [4.02, 9.64, 6.56], [2.71, 11.13, 0.65], [4.74, 3.19, 5.79], [11.94, 10.21, 4.65], [0.97, 8.52, 9.19], [5.67, 7.0, 2.18], [2.05, 4.9, 5.56], [9.16, 10.08, 6.05], [12.02, 6.14, 10.64], [9.56, 8.32, 8.78], [8.12, 1.6, 0.61], [0.63, 2.31, 5.45], [6.72, 8.62, 7.51], [1.18, 12.06, 6.03], [9.61, 10.64, 2.81], [5.13, 6.53, 5.79], [2.77, 1.6, 0.76]]}}, "density": {"method": "The volume that VASP's r²SCAN gave after the learned potential's quench.", "known_error": "Against 31 measured amorphous metals it was 3% high on average, and its root-mean-square error in a change was 9%.", "g_per_cm3": 6.81}, "resistivity": {"method": "Calculated by the Kubo–Greenwood formula, in r²SCAN without spin, by our plane-wave PAW DFT code, at 500 eV on a shifted 3×3×3 mesh. The formula's delta function is broadened to a half-width of 0.1 eV at 1/e of its height. The conductivity is averaged over the axes. The structure is VASP's relaxed one, with no thermal motion, so the temperature enters only by the Fermi function. Spin–orbit coupling, localisation beyond the cell, and a real sample's impurities, voids and surfaces are left out.", "known_error": "It narrowly missed our bar on 93 measured amorphous metals with under 40% of Mn, Fe and Co. It was about 10% low on average, and the root-mean-square error of the logarithm was 26% (32% among films), against 53% for one constant. By a split made afterwards, the 71 that are based on transition metals give 21% against 28%, with 83% of clearly different pairs in the right order, where our bar is 85%. All ten that measure over 300 µΩ cm came out at 0.4 to 0.7 of that. Only one of the 93 held nitrogen, and none was a boride or phosphide of an early transition metal.", "at_300_k_microohm_cm": 160.0, "at_other_broadenings_microohm_cm": {"0.05 eV": 166.0, "0.2 eV": 157.0, "0.4 eV": 151.0}, "notes_on_the_results": {"cautions": ["Among the checked alloys that were calculated at 100 to 200 µΩ cm, one constant did as well as this method (22%), so a small difference from another such alloy may not be real."]}}, "density_of_states": {"method": "Our sums over the same levels, in r²SCAN without spin, by our plane-wave PAW DFT code, each broadened by exp(−x²/s²) with s = 0.15 eV, and counting both spins.", "known_error": "It wasn't checked against measurements. A measured Sommerfeld coefficient is larger than the bare one, by the electrons' coupling to vibrations and spins.", "at_the_fermi_level_per_ev_and_atom": 0.93}, "run_times": ["r²SCAN ground state and Kubo–Greenwood sums in our DFT code (103 atoms): 435 s on 16 vCPUs (AMD EPYC)."]}